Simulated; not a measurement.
{"formula": "Ca3EuV4O12", "space_group": "Pm", "property": "Mössbauer parameters", "of": {"nucleus": "151Eu"}, "method": {"name": "r²SCAN", "program": "dft", "known_error": "In our tests its isomer shifts missed 26 measured ones by 1.3 mm/s on average, of a range of 14."}, "notes": ["The parameters are for atoms at rest. Velocities are for the γ ray of 21.54 keV. They are calculated without the U, on the structure and in the magnetic order that r²SCAN+U gave. The coupling is eQVzz, for the ground level's tabulated quadrupole moment Q of +903 mb (Stone, IAEA, INDC(NDS)-0833, 2021).", "The isomer shift is against EuF₃, from the density at the nucleus by a straight line that is fitted to the measured shifts of 26 sites. It spreads the shifts of Eu(II) about half as widely again as they are measured. For Eu(III) it has held only in oxides and a fluoride. Beside Cl and Br, r²SCAN left that ion partly divalent, and its shift 4 mm/s too low. We haven't compared this nucleus's calculated couplings with measured ones.", "Spin–orbit coupling is left out, which can move the gradients at and beside Eu. In our tests it moved some heavy elements' by next to nothing, and Bi's in Bi₂Se₃ by over half.", "The gradients are those of the magnetic state, whose order, uneven filling of the orbitals or slight distortion can give a site a gradient or an asymmetry that the structure's symmetry forbids.", "In a metal, Eu that is really trivalent or of intermediate valence can come out too nearly divalent, with a shift that is several mm/s too low.", "The remaining notes are on the crystal's structure and ground state.", "r²SCAN puts Eu's filled 4f levels too high, which narrows the gap of a compound of divalent Eu or closes it, and its volume can be 5% too small. It also binds trivalent Eu too weakly, by about 0.6 eV for each Eu atom beyond its usual error, in our test against measurement.", "r²SCAN+U can choose the wrong magnetic order, or give one to a crystal that really has none."], "caution": "The crystal's structure or ground state is in some doubt; see the notes after the results.", "structure": {"cell": {"a": 5.289, "b": 7.715, "c": 5.361, "beta": 90.08}, "sites": [["Ca", "1a", 0, 0, 0], ["Ca", "1a", 0.495, 0, 0.5024], ["Ca", "1b", 0.5017, 0.5, 0.5774], ["Eu", "1b", 0.9941, 0.5, 0.0731], ["V", "2c", 0.497, 0.2468, 0.0399], ["V", "2c", 0.998, 0.2472, 0.54], ["O", "1a", 0.5634, 0, 0.059], ["O", "1a", 0.9304, 0, 0.5492], ["O", "1b", 0.0637, 0.5, 0.5337], ["O", "1b", 0.4367, 0.5, 0.0215], ["O", "2c", 0.2121, 0.2198, 0.2405], ["O", "2c", 0.2793, 0.2153, 0.7429], ["O", "2c", 0.7148, 0.285, 0.3357], ["O", "2c", 0.7801, 0.2778, 0.8356]], "relaxed_in": "r²SCAN+U (U = 1 eV on V)", "starting_structure": "a guess, made by putting other elements into another crystal's structure, and relaxing or resizing it with learned potentials"}, "values": {"sites": {"Eu": {"isomer_shift_mm_per_s": -5.2, "quadrupole_coupling_mm_per_s": null}}}, "ground_state": {"method": "r²SCAN+U", "program": "dft", "energy_above_hull_meV_per_atom": 0, "magnetic_order": "ferrimagnetic", "kind_of_order_is_decided_in_this_method": false}, "notes_on_the_results": {"notes": ["At Eu the calculation gives a quadrupole coupling eQVzz of −10.70 mm/s, from Vzz = −8.52 at 45° to its shortest bond (to O) and η = 0.79, with Vzz in 10²¹ V/m².", "No quadrupole coupling is given as a value, since the f shell isn't half full, and this calculation can't be relied on for which of its orbitals are filled.", "No hyperfine field is given, since in our tests at Eu and Gd its contact part was 3 to 8 times the whole measured field.", "The remaining notes are on the crystal's structure and ground state.", "Its Eu has a moment of about 6 μB, which marks it as trivalent, or nearly so. The real trivalent ion has no moment in its ground state, since its orbital moment, which is left out here, cancels its spin. r²SCAN+U also puts its one empty majority-spin 4f level at or just above the Fermi level, which closes any real gap or makes it far too narrow.", "The magnetic order is undecided, since most of the net moment is that of Eu spins, alone or in chains or layers, on which the other spins' couplings largely cancel, and no order was obtained that differs only in that these alternate.", "The electrons with a U may settle in several states, and this is the lowest that a search found in this cell.", "The crystal comes out as a metal with its U, which suits insulators: a U favours moments, and an order of charges or orbitals that would open a gap can be missed."]}, "run_times": {"this_property": ["r²SCAN single point, 2 runs (20 atoms, spin-polarised): 60 s (36 k-points) and 7.3 min (392 k-points) on 16 vCPUs (Intel Xeon).", "r²SCAN single point with electric field gradients, 2 runs (20 atoms, spin-polarised): 7.7 min (392 k-points) and 12 min (840 k-points) on 16 vCPUs (Intel Xeon).", "Together these used 7.6 vCPU-hours."]}}